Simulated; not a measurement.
{"series": "Ions by the loss of MeCp from Ir(MeCp)L (L neutral), in the gas", "what_changes": "the ligand L", "about": "These values are gathered from the members' own records, and the series may have further members that aren't given here. A pair of members is compared in the methods that have both. The methods disagree on it if two put it in opposite orders, each by more than any stated margin, and it's otherwise too close to tell if one is within that margin. Signs are counted likewise. A percentage is null where the mean size is within the margin. Agreement between methods doesn't show that they're right.", "quantities": [{"quantity": "the threshold at 0 K of dissociative attachment, with the electron on what is lost, in eV", "methods_and_checks": ["A threshold is the least energy that an electron has to bring for the parts at rest, with no barrier or resonance calculated, and a negative one means that the step gives out energy. Single points in PySCF, in a triple-zeta basis with diffuse functions (quadruple zeta for CCSD(T)), on ωB97X-D3(BJ) structures, with a shared spin–orbit shift and, unless the value is vertical, zero-point energy. A member may never have been made. Each ion has the lowest form that any start reached. Other isomers weren't searched for, and may lie lower. Thresholds of attachment aren't checked against measurements."], "members": [{"member": "e⁻ + Ir(MeCp)(cod) → Ir(cod) + MeCp⁻ (L = cod, 1,5-cyclooctadiene)", "ωB97M-V": 3.45, "PBE0-D3(BJ)": 3.36, "r²SCAN-D4": 3.24, "B2GP-PLYP-D3(BJ)": 3.58}, {"member": "e⁻ + Ir(MeCp)(chd) → Ir(chd) + MeCp⁻ (L = chd, 1,3-cyclohexadiene)", "ωB97M-V": 3.97, "PBE0-D3(BJ)": 3.89, "r²SCAN-D4": 3.68, "B2GP-PLYP-D3(BJ)": 4.07}, {"member": "e⁻ + Ir(MeCp)(C4H6) → Ir(C4H6) + MeCp⁻ (L = C4H6, butadiene)", "ωB97M-V": 3.94, "PBE0-D3(BJ)": 3.88, "r²SCAN-D4": 3.69, "B2GP-PLYP-D3(BJ)": 4.09}, {"member": "e⁻ + Ir(MeCp)(C2H4) → Ir(C2H4) + MeCp⁻ (L = C2H4, ethylene)", "ωB97M-V": 2.29, "PBE0-D3(BJ)": 2.38, "r²SCAN-D4": 2.35, "B2GP-PLYP-D3(BJ)": 2.48}, {"member": "e⁻ + Ir(MeCp)(CO) → Ir(CO) + MeCp⁻ (L = CO, carbonyl)", "note": "The singlet of Ir(MeCp)(CO) lies too close to its triplet to be sure of its spin.", "ωB97M-V": 1.56, "PBE0-D3(BJ)": 1.65, "r²SCAN-D4": 1.71, "B2GP-PLYP-D3(BJ)": 1.62}], "agreement": {"margin": 0.05, "all methods": {"on_each_member's_sign": {"agree": 5, "disagree": 0}, "on_each_pair's_order": {"agree": 9, "disagree": 0, "too_close_to_tell": 1}}, "PBE0-D3(BJ) against ωB97M-V": {"on_each_member's_sign": {"agree": 5, "disagree": 0}, "on_each_pair's_order": {"agree": 9, "disagree": 0, "too_close_to_tell": 1}, "mean_difference": -0.01, "mean_absolute_difference_as_percent_of_the_mean_size": 2.7, "mean_absolute_difference_in_changes_between_members_as_percent_of_their_mean_size": 8.2}, "r²SCAN-D4 against ωB97M-V": {"on_each_member's_sign": {"agree": 5, "disagree": 0}, "on_each_pair's_order": {"agree": 9, "disagree": 0, "too_close_to_tell": 1}, "mean_difference": -0.108, "mean_absolute_difference_as_percent_of_the_mean_size": 6.3, "mean_absolute_difference_in_changes_between_members_as_percent_of_their_mean_size": 18.4}, "B2GP-PLYP-D3(BJ) against ωB97M-V": {"on_each_member's_sign": {"agree": 5, "disagree": 0}, "on_each_pair's_order": {"agree": 9, "disagree": 0, "too_close_to_tell": 1}, "mean_difference": 0.126, "mean_absolute_difference_as_percent_of_the_mean_size": 4.1, "mean_absolute_difference_in_changes_between_members_as_percent_of_their_mean_size": 4.8}}}, {"quantity": "the threshold at 0 K of dissociative ionisation, in eV", "methods_and_checks": ["A threshold is the least energy that an electron has to bring for the parts at rest, with no barrier or resonance calculated, and a negative one means that the step gives out energy. Single points in PySCF, in a triple-zeta basis with diffuse functions (quadruple zeta for CCSD(T)), on ωB97X-D3(BJ) structures, with a shared spin–orbit shift and, unless the value is vertical, zero-point energy. A member may never have been made. Each ion has the lowest form that any start reached. Other isomers weren't searched for, and may lie lower. The check that follows covers only the members that are marked as within it. On 16 measured thresholds of dissociative ionisation (of halomethanes, three hydrides and three carbonyls), ωB97M-V is off by a mean of 0.25 eV (2.1%), which passes the limit of 3% that was set beforehand, as do its trends."], "members": [{"member": "e⁻ + Ir(MeCp)(cod) → Ir(cod)⁺ + MeCp + 2 e⁻ (L = cod, 1,5-cyclooctadiene)", "ωB97M-V": 10.9, "PBE0-D3(BJ)": 10.7, "r²SCAN-D4": 10.55, "B2GP-PLYP-D3(BJ)": 11.02}, {"member": "e⁻ + Ir(MeCp)(chd) → Ir(chd)⁺ + MeCp + 2 e⁻ (L = chd, 1,3-cyclohexadiene)", "ωB97M-V": 11.54, "PBE0-D3(BJ)": 11.45, "r²SCAN-D4": 11.35, "B2GP-PLYP-D3(BJ)": 11.7}, {"member": "e⁻ + Ir(MeCp)(C4H6) → Ir(C4H6)⁺ + MeCp + 2 e⁻ (L = C4H6, butadiene)", "ωB97M-V": 11.74, "PBE0-D3(BJ)": 11.69, "r²SCAN-D4": 11.61, "B2GP-PLYP-D3(BJ)": 11.92}, {"member": "e⁻ + Ir(MeCp)(C2H4) → Ir(C2H4)⁺ + MeCp + 2 e⁻ (L = C2H4, ethylene)", "ωB97M-V": 11.34, "PBE0-D3(BJ)": 11.4, "r²SCAN-D4": 11.41, "B2GP-PLYP-D3(BJ)": 11.79}, {"member": "e⁻ + Ir(MeCp)(CO) → Ir(CO)⁺ + MeCp + 2 e⁻ (L = CO, carbonyl)", "note": "The singlet of Ir(MeCp)(CO) lies too close to its triplet to be sure of its spin.", "ωB97M-V": 11.57, "PBE0-D3(BJ)": 11.77, "r²SCAN-D4": 11.94, "B2GP-PLYP-D3(BJ)": 12.03}], "agreement": {"margin": 0.05, "all methods": {"on_each_member's_sign": {"agree": 5, "disagree": 0}, "on_each_pair's_order": {"agree": 7, "disagree": 2, "too_close_to_tell": 1}}, "PBE0-D3(BJ) against ωB97M-V": {"on_each_member's_sign": {"agree": 5, "disagree": 0}, "on_each_pair's_order": {"agree": 7, "disagree": 1, "too_close_to_tell": 2}, "mean_difference": -0.016, "mean_absolute_difference_as_percent_of_the_mean_size": 1.1, "mean_absolute_difference_in_changes_between_members_as_percent_of_their_mean_size": 49.7}, "r²SCAN-D4 against ωB97M-V": {"on_each_member's_sign": {"agree": 5, "disagree": 0}, "on_each_pair's_order": {"agree": 7, "disagree": 2, "too_close_to_tell": 1}, "mean_difference": -0.046, "mean_absolute_difference_as_percent_of_the_mean_size": 1.9, "mean_absolute_difference_in_changes_between_members_as_percent_of_their_mean_size": 89.0}, "B2GP-PLYP-D3(BJ) against ωB97M-V": {"on_each_member's_sign": {"agree": 5, "disagree": 0}, "on_each_pair's_order": {"agree": 7, "disagree": 2, "too_close_to_tell": 1}, "mean_difference": 0.274, "mean_absolute_difference_as_percent_of_the_mean_size": 2.4, "mean_absolute_difference_in_changes_between_members_as_percent_of_their_mean_size": 50.8}}}, {"quantity": "the threshold at 0 K of dissociative attachment, with the electron on what remains, in eV", "methods_and_checks": ["A threshold is the least energy that an electron has to bring for the parts at rest, with no barrier or resonance calculated, and a negative one means that the step gives out energy. Single points in PySCF, in a triple-zeta basis with diffuse functions (quadruple zeta for CCSD(T)), on ωB97X-D3(BJ) structures, with a shared spin–orbit shift and, unless the value is vertical, zero-point energy. A member may never have been made. Each ion has the lowest form that any start reached. Other isomers weren't searched for, and may lie lower. Thresholds of attachment aren't checked against measurements."], "members": [{"member": "e⁻ + Ir(MeCp)(cod) → Ir(cod)⁻ + MeCp (L = cod, 1,5-cyclooctadiene)", "ωB97M-V": 4.67, "PBE0-D3(BJ)": 4.49, "r²SCAN-D4": 4.18, "B2GP-PLYP-D3(BJ)": 4.8}, {"member": "e⁻ + Ir(MeCp)(chd) → Ir(chd)⁻ + MeCp (L = chd, 1,3-cyclohexadiene)", "ωB97M-V": 4.88, "PBE0-D3(BJ)": 4.75, "r²SCAN-D4": 4.45, "B2GP-PLYP-D3(BJ)": 5.08}, {"member": "e⁻ + Ir(MeCp)(C4H6) → Ir(C4H6)⁻ + MeCp (L = C4H6, butadiene)", "ωB97M-V": 4.48, "PBE0-D3(BJ)": 4.36, "r²SCAN-D4": 4.12, "B2GP-PLYP-D3(BJ)": 4.56}, {"member": "e⁻ + Ir(MeCp)(C2H4) → Ir(C2H4)⁻ + MeCp (L = C2H4, ethylene)", "note": "The triplet of Ir(C2H4)⁻ lies too close to its singlet to be sure of its spin. In ωB97M-V, Ir(C2H4)⁻ is a mixture of spins (⟨S²⟩ is 0.20, against 0.00 for a pure singlet), and no energy is corrected for that.", "ωB97M-V": 3.41, "PBE0-D3(BJ)": 3.28, "r²SCAN-D4": 3.09, "B2GP-PLYP-D3(BJ)": 3.69}, {"member": "e⁻ + Ir(MeCp)(CO) → Ir(CO)⁻ + MeCp (L = CO, carbonyl)", "note": "The singlet of Ir(MeCp)(CO) lies too close to its triplet to be sure of its spin.", "ωB97M-V": 2.27, "PBE0-D3(BJ)": 2.01, "r²SCAN-D4": 1.93, "B2GP-PLYP-D3(BJ)": 1.79}], "agreement": {"margin": 0.05, "all methods": {"on_each_member's_sign": {"agree": 5, "disagree": 0}, "on_each_pair's_order": {"agree": 10, "disagree": 0}}, "PBE0-D3(BJ) against ωB97M-V": {"on_each_member's_sign": {"agree": 5, "disagree": 0}, "on_each_pair's_order": {"agree": 10, "disagree": 0}, "mean_difference": -0.164, "mean_absolute_difference_as_percent_of_the_mean_size": 4.2, "mean_absolute_difference_in_changes_between_members_as_percent_of_their_mean_size": 5.1}, "r²SCAN-D4 against ωB97M-V": {"on_each_member's_sign": {"agree": 5, "disagree": 0}, "on_each_pair's_order": {"agree": 10, "disagree": 0}, "mean_difference": -0.388, "mean_absolute_difference_as_percent_of_the_mean_size": 9.8, "mean_absolute_difference_in_changes_between_members_as_percent_of_their_mean_size": 6.6}, "B2GP-PLYP-D3(BJ) against ωB97M-V": {"on_each_member's_sign": {"agree": 5, "disagree": 0}, "on_each_pair's_order": {"agree": 10, "disagree": 0}, "mean_difference": 0.042, "mean_absolute_difference_as_percent_of_the_mean_size": 5.9, "mean_absolute_difference_in_changes_between_members_as_percent_of_their_mean_size": 25.3}}}]}